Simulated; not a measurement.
{"fragment": "CH2CHCCH2", "formula": "C4H5", "covered_by": "O*, 9 in the cell, or 8.0 a nm²", "face": "Mo(110)", "about": "Part of a network of reactions for the thermal atomic layer deposition of Mo on itself. The slab was cut from the crystal at rev-vdW-DF2's lattice (a = 3.149 Å), and is 6.7 Å thick, with its lowest 50% of atoms held. In rev-vdW-DF2's tests of this slab with Cl, CO and an adatom, a finer k-mesh than the energies' moved an energy of adsorption by up to 0.03 eV (1.5%), a wider cell (where the site was the same) by 0.02 eV (0.8%), and more held layers by 0.02 eV (0.9%), where the percentages are of those energies' mean size. ", "method": "Plane-wave PAW DFT in our DFT code. rev-vdW-DF2 made the structures and vibrations, from starts that learned potentials proposed, and r²SCAN+rVV10, optB88-vdW and RPBE are single points on those structures. optB88-vdW is close kin to rev-vdW-DF2, so their agreement shows little. RPBE has no dispersion, so it binds large fragments too weakly, to the slab and to each other. A star marks what is adsorbed. Energies are electronic, with no zero-point energy unless they say so. PET-MAD ran with D3 dispersion. The slab is Mo64, with its lowest 32 atoms held, in a cell of 1.12 nm² by 22.5 Å, with a dipole correction. Its k-mesh is 2×2 shifted for structures and 3×3 for energies, which are extrapolated from a Gaussian smearing of 0.2 eV. Each energy had a search for lower electronic states. rev-vdW-DF2's also tested for a magnet, and the other methods have spin only where it found one. In a bond or a structure the slab's atoms are marked (s) and the layer's (l), and z is from the slab's highest atom under the layer alone. Atoms count as bonded within 1.22 times the sum of their covalent radii plus 0.1 Å, and hollows of different stacking aren't told apart. Wavenumbers are with the slab held still, so by the reduced mass the stretch of a bond to one of its atoms is too low, by up to about half where that atom is much the lighter. The layer is held still too, so the stretch of a heavy atom's bond to one of its light atoms can be several times too low. The layer's copies are spectators, and whatever the equation names is added to them. Every structure has that same count, which stay whole on the slab but are arranged anew, and its energy is taken against the layer alone, as its own search arranged it, which needn't be the lowest way. What is added can squeeze the spectators into the rest of a small cell, which can cost more than on a wide face at this coverage. Only a metal atom that is added, bare or in a complex, may bond to spectators, and not if one of its ligands is their like. Any other bond to one counts as another species, and so as another step. Whether such a layer would form, or last at a process's temperature, isn't tested here.", "the_layer_alone_in_rev-vdW-DF2": {"copies_by_their_bonds": {"O to 3 Mo": 9}}, "known_errors": ["Against 9 binding energies of H, O and small molecules on Ru, Rh and Ir, derived from measurements, the mean absolute error was 0.33 eV (29% of the mean size) in rev-vdW-DF2, 0.49 (43%) in r²SCAN+rVV10, 0.33 (29%) in optB88-vdW and 0.29 (25%) in RPBE. In rev-vdW-DF2, all of them were too strong. RPBE's error is mostly that of NH₃ and two alkanes, which it binds too weakly or not at all. In rev-vdW-DF2, 7 differences between them of over 0.2 eV (0.61 on average) were 25% off, and 100% had the right sign. So rev-vdW-DF2 missed our pass mark (0.2 eV and 25%, with differences under 50% off and 85% right in sign). Trends between faces are barely tested. No measured case had a halogen, a precursor or a large ligand, or was on Mo or a compound.", "That check is of clean faces. Among spectators only two values were checked, water's binding among O on Ru and CO's barrier to burning among O on Rh (with 0.44 of a layer, against the measured 0.5), and the mean absolute error was 0.18 eV (20% of the mean size) in rev-vdW-DF2, 0.33 (37%) in r²SCAN+rVV10, 0.18 (21%) in optB88-vdW and 0.27 (30%) in RPBE. These are too few for a pass.", "A lower arrangement may exist. A fragment that is no step's reactant has seldom had such a start.", "Of 161 random states and tops on covered faces, a search twice as long from another seed found one lower by over 0.1 eV for 29 (18%), by 1.12 eV at most, and only a higher one for 25. It found one for 1 of the 2 that had none.", "In 14 random cases with no spin in the narrower cells, VASP's r²SCAN+rVV10 gave the saddles' heights over their two ends within 0.008 eV of this program's on average (1.0% of their mean size), and 0.04 eV at worst."], "search": "The learned potential PET-MAD relaxed 72 starts, and then 48 changes to the lowest. Some were set aside, as it bonded to a spectator (11 starts). Another learned potential relaxed the lowest again. DFT relaxed 5 of the proposed structures.", "reaction": "4 CH4(g) → CH2CHCCH2* + 5.5 H2(g)", "its_energy_eV": {"covered": {"rev-vdW-DF2": 3.01, "r²SCAN+rVV10": 3.32, "optB88-vdW": 3.19, "RPBE": 4.82, "range": "1.81 eV, 50% of their mean size (0.31 eV without RPBE)", "signs": "agree"}, "clean": {"rev-vdW-DF2": 2.02, "r²SCAN+rVV10": 2.28, "optB88-vdW": 2.15, "RPBE": 3.62}}, "rise_from_the_clean_face_eV": {"rev-vdW-DF2": 0.99, "r²SCAN+rVV10": 1.04, "optB88-vdW": 1.04, "RPBE": 1.2, "range": "0.21 eV, 20% of their mean size (0.05 eV without RPBE)", "signs": "agree"}, "in_rev-vdW-DF2": {"bonded": "C to 3 Mo; H to 1 Mo; C to 2 Mo (×2); C to 1 Mo", "bonded_on_the_clean_face": "C to 2 Mo; C to 3 Mo (×2); C to 1 Mo; H to 1 Mo", "bonds_to_the_slab_Å": {"C1–Mo(s)": [2.32, 2.33, 2.58], "H2–Mo(s)": [2.06], "C4–Mo(s)": [2.11, 2.27], "C5–Mo(s)": [2.29], "C7–Mo(s)": [2.37, 2.6]}, "own_bonds_Å": {"C1–H2": 1.17, "C1–H3": 1.1, "C1–C4": 1.49, "C4–C5": 1.41, "C5–H6": 1.1, "C5–C7": 1.44, "C7–H8": 1.09, "C7–H9": 1.1}, "bader_charge_e": -1.05, "bader_charges_e": {"C1": -0.42, "H2": -0.02, "H3": 0.1, "C4": -0.5, "C5": -0.12, "H6": 0.05, "C7": -0.3, "H8": 0.06, "H9": 0.09}, "work_function_eV": {"the_layer_alone": 5.43, "with_it": 5.14}, "wavenumbers_cm-1": "152 166 240 314 318 398 419 496 563 573 727 822 898 962 975 1011 1067 1149 1239 1378 1394 1407 2295 2980 2981 2997 3066", "to_the_nearest_spectators_Å": ["H9–O(l) 2.16", "C1–O(l) 2.74", "H8–O(l) 2.78"], "structure_Å": "C1 0.00 0.00 1.57; H2 -0.75 -0.87 1.78; H3 0.70 -0.11 2.41; C4 -0.71 1.30 1.46; C5 -1.95 1.53 2.10; H6 -2.41 0.70 2.65; C7 -2.71 2.75 1.95; H8 -3.71 2.72 2.41; H9 -2.17 3.68 2.17; Mo(s) 1.49 -0.77 -0.05; Mo(s) 0.53 1.84 -0.16; Mo(s) -1.27 -0.77 -0.21; Mo(s) -2.22 1.80 -0.16; Mo(s) -2.92 4.30 -0.13; O(l) -1.49 5.34 0.97; O(l) 1.08 -2.45 1.03; O(l) -6.12 2.65 1.04"}, "run_times": ["a search for a fragment's layers with the learned potential PET-MAD (89 atoms): 1,288 s on 16 vCPUs (AMD EPYC).", "anneals by molecular dynamics, and relaxations with a learned potential, and not DFT (73 atoms): 126 s on one shared H100.", "relaxations with a learned potential, and not DFT, 2 runs (73 to 82 atoms): 1 s each on one shared H100.", "rev-vdW-DF2 relaxation of a slab in our DFT code, 10 runs (73 to 82 atoms): 36 to 167 s each on 16 vCPUs (AMD EPYC, Intel Xeon).", "rev-vdW-DF2 single point on a slab in our DFT code, with a search for lower electronic states, 3 runs (73 to 82 atoms): 18 to 313 s each on 16 vCPUs (AMD EPYC).", "a search for a fragment's poses with the learned potential PET-MAD (73 atoms): 407 s on 16 vCPUs (AMD EPYC).", "a search for a fragment's poses among spectators with the learned potential PET-MAD (82 atoms): 296 s on 16 vCPUs (AMD EPYC).", "r²SCAN+rVV10 single point on a slab in our DFT code, with a search for lower electronic states, 2 runs (73 to 82 atoms): 95 to 297 s each on 16 vCPUs (AMD EPYC, Intel Xeon).", "optB88-vdW single point on a slab in our DFT code, with a search for lower electronic states, 2 runs (73 to 82 atoms): 36 to 78 s each on 16 vCPUs (AMD EPYC, Intel Xeon).", "RPBE single point on a slab in our DFT code, with a search for lower electronic states, 2 runs (73 to 82 atoms): 32 to 70 s each on 16 vCPUs (AMD EPYC, Intel Xeon).", "rev-vdW-DF2 force constants of an adsorbate by finite differences in our DFT code, 2 runs (82 atoms): 765 to 1,524 s each on 16 vCPUs (Intel Xeon)."]}